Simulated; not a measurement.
{"formula": "BaTiF5", "space_group": "C2/c", "property": "altermagnetism and spin splitting", "method": {"name": "r²SCAN+U (U = 1.4 eV on Ti)", "program": "dft", "known_error": "Its classing of a given order agreed with a second analysis for all 137 antiferromagnets in our tests, and r²SCAN overstated the largest splitting by 40% in the one metal that we set against photoemission (Yang et al., arXiv:2405.12575)."}, "notes": ["These values belong to the calculated collinear order, which may well not be the real one, and another order would have others.", "The splittings leave out spin–orbit coupling, and are between each band and the same band of the other spin at its k-point. A mean splitting is over a mesh of 251 k-points that is skewed to keep off the planes where symmetry allows no splitting. Bands are paired in order of energy, which understates a splitting where they cross.", "The remaining notes are on the crystal's structure and ground state.", "In our tests on five chlorides and bromides, the gap in r²SCAN with a U was up to 1.5 eV too narrow. We have tested no fluoride, whose gap may be several eV too narrow.", "r²SCAN+U can choose the wrong magnetic order, or give one to a crystal that really has none.", "A U can give moments to a compound with one d electron that really has none, as it does the metal SrVO₃, and VO₂, whose ions really pair."], "caution": "Some of these results are doubtful; see the notes after them.", "structure": {"cell": {"a": 9.796, "b": 7.132, "c": 8.162, "beta": 114.16}, "sites": [["Ba", "4e", 0, 0.4523, 0.25], ["Ti", "4a", 0, 0, 0], ["F", "4e", 0, 0.0615, 0.25], ["F", "8f", 0.0108, 0.2799, 0.9718], ["F", "8f", 0.2113, 0.017, 0.6058]], "relaxed_in": "r²SCAN+U (U = 1.4 eV on Ti)", "starting_structure": "a calculated one from the Alexandria database"}, "values": {"is_altermagnet": true, "largest_spin_moment_within_a_sphere_μB": 0.7, "wave_type": "d", "mean_splitting_in_the_top_1_eV_of_filled_states_eV": 0.002, "mean_splitting_in_the_bottom_1_eV_of_empty_states_eV": 0.018, "largest_splitting_in_those_filled_states_eV": 0.005, "is_clearly_below_other_sorts_of_order": false, "best_other_order_less_best_altermagnet_meV_per_magnetic_atom": 0.0}, "ground_state": {"method": "r²SCAN+U", "program": "dft", "energy_above_hull_meV_per_atom": 37, "magnetic_order": "antiferromagnetic"}, "notes_on_the_results": {"notes": ["In the calculated order, spins are opposed in all of the Ti–Ti pairs at 4.08 Å. The real crystal's pattern can be another.", "It is an altermagnet, of d-wave type. No translation or inversion takes one spin's atoms to the other's, but a twofold rotation does. So the two spins' bands are split, with a sign that changes across two surfaces through Γ. Of the orders that were searched, the best that isn't an altermagnet lies within 0.5 meV per Ti of it, which is too close to rank. That compares the best order of each sort on the structure and k-points of the search's rougher runs, and so leaves out what each gains by relaxing. The two oppose about the same shares of the near pairs of spins, so a list of orders by those shares may show them as one. An order that alternates from cell to cell is no altermagnet. For each of the 5 distinct ways to double the cell, the one that is most like this order was also run, with no atom moved from this order's own relaxed structure. The lowest of those, which alternates across the (110) planes, lies within 0.5 meV per Ti of it, which is too close to rank. The energy that is given for the best other order counts the lowest of the doubled cells too.", "The remaining notes are on the crystal's structure and ground state.", "The crystal lies 37 meV per atom above another structure of this formula, one from our own calculations in space group P2_12_12_1."]}, "run_times": {"this_property": ["r²SCAN+U single point with band energies (14 atoms, 144 k-points, bands at 125 k-points, spin-polarised): 31 s on 16 vCPUs (AMD EPYC).", "r²SCAN+U single point, 6 runs (spin-polarised): from 18 s (14 atoms, 96 k-points) to 37 s (28 atoms, 48 k-points) on 16 vCPUs (AMD EPYC), summing to 2.6 min.", "Together these used 50 vCPU-minutes."]}}